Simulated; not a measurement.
{"formula": "Eu3ZnNb2O9", "space_group": "P-3m1", "property": "refractive index and optical absorption", "method": {"name": "r²SCAN by independent particles, moved to HSE06's gap, without excitons, local fields, phonons or spin–orbit coupling", "program": "dft", "known_error": "Our tests don't cover a spectrum that fails its checks."}, "notes": ["Optical spectrum by independent particles, in the DFT code with r²SCAN, without excitons, local fields, phonons or spin–orbit coupling. Every transition is moved up by 1.48 eV, which makes the least direct gap 1.60 eV, as in HSE06. That is also its band gap.", "The remaining notes are on the crystal's structure and ground state.", "r²SCAN can make the volume of a compound of divalent Eu 5% too small.", "r²SCAN puts europium's filled 4f states too high, so the real gap may be much wider than r²SCAN's.", "r²SCAN can choose the wrong magnetic order, or give one to a crystal that really has none."], "caution": "Some of these results are doubtful; see the notes after them.", "values": {"refractive_index_at_589_nm": null, "onset_of_direct_absorption_at_1_per_μm_eV": null}, "structure": {"cell": {"a": 5.656, "c": 6.953}, "sites": [["Eu", "1a", 0, 0, 0], ["Eu", "2d", "1/3", "2/3", 0.3387], ["Zn", "1b", 0, 0, 0.5], ["Nb", "2d", "1/3", "2/3", 0.8223], ["O", "3e", 0.5, 0, 0], ["O", "6i", 0.1691, 0.8309, 0.6723]], "relaxed_in": "r²SCAN", "starting_structure": "a calculated one from the Open Quantum Materials Database"}, "ground_state": {"method": "r²SCAN", "program": "dft", "energy_above_hull_meV_per_atom": 43, "magnetic_order": "ferromagnetic"}, "notes_on_the_results": {"notes": ["The unshifted direct gap is under 0.15 eV. The dipoles grow as one over that gap, and a shift doesn't shrink them, so the absorption near the edge can be far too high. So none of the figures in these notes is given as a value.", "The transition across r²SCAN's least direct gap, at Γ, is weak: its Kane energy 2|p|²/m is 0.07 eV, as a mean over polarisations (0.10 across c and 0.00 along c). That is summed over the 4 transitions within about 0.03 eV of the lowest. No transition at that point up to 3.0 eV higher has a mean Kane energy of 1 eV.", "Averaged over polarisations, absorption reaches 1 per μm (10⁴ cm⁻¹) at 1.61 eV, which is 0.01 eV above the band gap of 1.60 eV, and 10 per μm at 1.81 eV. At 589 nm (2.10 eV) it is 23 per μm.", "The polarisations' onsets lie close together: their spread, from where one reaches 1 per μm to where all do, is 0.06 eV.", "Up to 9 eV, the mean ε₂, smoothed by 0.1 eV, has peaks of 5.7 at 2.2 eV, 2.9 at 3.3 eV, 2.0 at 5.5 eV and 6.8 at 6.8 eV.", "With the ions held, the mean permittivity is 6.17 in the static limit, for a long-wave index of 2.48 and a birefringence of 0.021. At 589 nm the mean refractive index is 2.85 (2.92 across c and 2.71 along c), with a birefringence of 0.206. That photon's energy lies above the direct gap, so the index there is the real part of a complex one, and can change fast with the wavelength. The mean index doesn't rise from 656 nm to 486, where it is 3.06 and 1.92, so it has no Abbe number.", "Sunlight (AM1.5G) offers 25.5 mA/cm² above the band gap of 1.60 eV, of which a film 500 nm thick on a mirror, with no reflection at its front, absorbs 25.1. With only the radiative loss of a perfect absorber with that gap, the film's efficiency would be 30.1%.", "The shift exceeds the gap that it corrects, so the strength of the absorption near the edge is uncertain. In a magnet one shift for all transitions is crude, and those within an ion's own shell, which colour many such crystals, are missing. r²SCAN misplaces the f levels of Eu, so the transitions from or to them are unreliable."]}, "run_times": {"this_property": ["HSE06 single point with band energies (15 atoms, 36 k-points, bands at 3 k-points, spin-polarised): 44 s on 16 vCPUs (Intel Xeon).", "r²SCAN single point with independent-particle optics (15 atoms, 288 k-points, 171 bands, k·p interpolation between the k-points, spin-polarised): 2.0 min on 16 vCPUs (Intel Xeon).", "r²SCAN single point with independent-particle optics (15 atoms, 288 k-points, 1 k-point for the optics, 64 empty bands, spin-polarised): 35 s on 16 vCPUs (Intel Xeon).", "Together these used 53 vCPU-minutes."]}}